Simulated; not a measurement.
{"formula": "Li4WO5", "space_group": "P-1", "property": "relaxed structure and formation energy", "method": {"name": "r²SCAN", "program": "dft", "known_error": "On oxides and halides in our tests, it missed measured formation enthalpies by 0.07 eV per atom and volumes by 1% on average. Its competing phases and elements may have used any of our builds. Put on one zero, their energies agreed within 0.13 meV per atom in nine of ten, but about one magnetic run in fifty ended in another state."}, "notes": ["A learned potential took the relaxation's first steps, and DFT finished it. No distortion of lower symmetry was looked for, except any that an order of spins or orbitals brings, so the crystal may be unstable against one.", "The values with spin–orbit coupling rest on a further run, with no atom moved. All the others leave it out.", "The hull is built from a list of measured and predicted phases of these elements, in the same method. Most of those were relaxed by a learned potential and then loosely by DFT, which in a few left the potential's cell as it was.", "In our tests the cohesive energies of 22 transition metals missed by 0.4 eV per atom on average, and a compound carries its elements' errors in proportion.", "A label such as Li1 counts that element's sites, in the structure's order.", "The formation energy is relative to bcc Li, bcc W and O₂ molecules.", "In a wide-gap oxide of Ti, V, Nb, Ta, Mo or W, the gap in r²SCAN is typically 0 to 15% below the measured edge of absorption, by our tests."], "structure": {"cell": {"a": 5.059, "b": 5.094, "c": 7.703, "alpha": 108.5, "beta": 101.8, "gamma": 101.29}, "sites": [["Li", "1a", 0, 0, 0], ["Li", "1f", 0.5, 0, 0.5], ["Li", "2i", 0.0703, 0.1929, 0.6977], ["Li", "2i", 0.1945, 0.3846, 0.3893], ["Li", "2i", 0.2788, 0.5965, 0.0982], ["W", "2i", 0.3917, 0.7795, 0.7821], ["O", "2i", 0.0737, 0.6094, 0.8451], ["O", "2i", 0.1663, 0.8118, 0.5722], ["O", "2i", 0.2779, 0.0107, 0.249], ["O", "2i", 0.3684, 0.1752, 0.9583], ["O", "2i", 0.4494, 0.4313, 0.664]], "relaxed_in": "r²SCAN", "before_relaxation": {"source": "a calculated one from the Open Quantum Materials Database", "space_group": "P-1", "cell": {"a": 5.055, "b": 5.074, "c": 7.701, "alpha": 108.72, "beta": 101.83, "gamma": 101.17}, "sites": [["Li", "1a", 0, 0, 0], ["Li", "1f", 0.5, 0, 0.5], ["Li", "2i", 0.0708, 0.1934, 0.6975], ["Li", "2i", 0.1972, 0.3895, 0.3912], ["Li", "2i", 0.2796, 0.5909, 0.097], ["W", "2i", 0.3899, 0.7798, 0.7807], ["O", "2i", 0.0701, 0.6098, 0.8459], ["O", "2i", 0.1626, 0.8083, 0.5672], ["O", "2i", 0.2757, 0.0095, 0.2488], ["O", "2i", 0.3669, 0.1792, 0.9572], ["O", "2i", 0.4469, 0.4243, 0.6616]]}}, "values": {"formation_energy_eV_per_atom": -2.394, "energy_above_hull_meV_per_atom": 0, "cohesive_energy_eV_per_atom": 5.24, "band_gap_eV": 3.98, "gap_is_direct": false, "least_direct_gap_eV": 4.03, "density_g_per_cm3": 5.48, "volume_Å3_per_atom": 8.84, "magnetic_order": "none", "formation_energy_with_spin_orbit_eV_per_atom": -2.388, "band_gap_with_spin_orbit_eV": 3.91, "least_direct_gap_with_spin_orbit_eV": 3.96, "dimensions_of_bonding": 3, "is_polar": false, "nearest_neighbours_Å": {"W–O": 1.83, "Li–O": 2.03}, "neighbours": {"Li1 and Li4": "6 O at 2.03 to 2.24 Å [LiO₆ octahedron, uneven bonds, angles 79 to 98°]", "Li2, Li3 and Li5": "6 O at 2.04 to 2.29 Å [LiO₆ octahedron, uneven bonds, angles 79 to 98°]", "W": "6 O at 1.83 to 2.08 Å [WO₆ octahedron, uneven bonds, angles 78 to 99°]", "O1, O2, O3 and O5": "1 W at 1.83 to 1.90 Å and 5 Li at 2.03 to 2.25 Å", "O4": "2 W at 2.03 and 2.08 Å and 4 Li at 2.04 to 2.29 Å"}, "shortest_distances_of_other_pairs_Å": {"Li–Li": 2.73, "Li–W": 2.82, "W–W": 3.2}, "lowest_mixture_of_other_formulas": [{"formula": "Li6WO6", "space_group": "R-3", "share_of_atoms": 0.65, "formation_energy_eV_per_atom": -2.305, "structure_is_from": "OQMD"}, {"formula": "Li2WO4", "space_group": "R-3", "share_of_atoms": 0.35, "formation_energy_eV_per_atom": -2.422, "structure_is_from": "the Materials Project"}], "energy_above_that_mixture_meV_per_atom": -48}, "measured": ["Measured: band gap 4.12 eV (powder, UV-Vis diffuse reflectance).", "Measured: optical gap 4.12 eV (powder, absorption onset in UV-Vis diffuse reflectance)."], "notes_on_the_results": {"notes": ["Through its 6 O, each Li shares edges with 8 to 10 Li and 2 to 4 W, and corners with 3 to 6 Li (Li–O–Li 168 to 174°) and 0 to 3 W. Through its 6 O, W shares edges with 11 Li and 1 W, and corners with 6 Li.", "Learned potentials relaxed some other structures of this formula and put them higher, and DFT didn't calculate them, so one may still be lower. The nearest is in space group I4, and is estimated to lie about 25 meV per atom higher.", "The relaxed crystal is itself among the listed phases, one built by analogy with a form of Li₄MoO₅.", "No moments survive from a start with parallel spins.", "The band gap is indirect, from a point near k = (0.15, 0.46, −0.05) to a point near k = (0.3, −0.47, 0.31). The least direct gap lies at the zone-boundary point k = (0.5, 0, −0.5). Here k is in the reciprocal axes of the conventional cell."]}, "run_times": {"relaxation_and_ground_state": ["The learned potential PET-MAD, first guess at the structure, which DFT may not use (20 atoms): 14 s on 4 vCPUs (AMD EPYC).", "r²SCAN single point, 2 runs (20 atoms): 7 s (72 k-points, spin-polarised) and 10 s (216 k-points) on 16 vCPUs (AMD EPYC).", "r²SCAN single point (20 atoms, 40 k-points): 8 s on 4 vCPUs (AMD EPYC).", "r²SCAN relaxation (20 atoms, 72 k-points, 5 steps): 6 s on 16 vCPUs (AMD EPYC).", "r²SCAN single point with band energies, 3 runs (20 atoms, 72 k-points): from 6 s (bands at 67 k-points) to 11 s (bands at 196 k-points) on 16 vCPUs (AMD EPYC), summing to 23 s.", "r²SCAN+SOC single point with band energies (20 atoms, 40 k-points, bands at 16 k-points): 11 s on 16 vCPUs (AMD EPYC).", "Together these used 17 vCPU-minutes."]}}